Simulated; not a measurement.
{"formula": "CdMn2SnO6", "space_group": "R3", "property": "band gap", "method": {"name": "HSE06, without phonons or spin–orbit coupling, but for the values that name the coupling", "program": "dft", "known_error": "In our tests on 44 magnetic insulators of 3d metals, HSE06 missed the measured gap, mostly an edge of absorption, by 0.7 eV on average, and was usually too wide."}, "notes": ["The least direct gap is taken within one spin.", "HSE06's band edges were sought on its k-mesh, at points where the ground state's bands lie at or near their edges, and where its own levels pointed to a narrower gap. So a place that symmetry doesn't fix is usually taken from those bands, and is only rough.", "That is with the moments along c, and is only an estimate, since a magnet's band edges may be other states in the two methods.", "Coordinates of k are in the reciprocal axes of the conventional cell.", "The remaining notes are on the crystal's structure and ground state.", "r²SCAN+U can choose the wrong magnetic order, or give one to a crystal that really has none."], "values": {"band_gap_eV": 1.61, "gap_type": "indirect", "valence_top_at": "zone-boundary point k = (0.5, 0, 0.5)", "conduction_bottom_at": "near k = (0.11, 0.31, 0.89)", "least_direct_gap_eV": 1.84, "least_direct_gap_at": "zone-boundary point k = (0.5, 0, 0.5)", "band_gap_with_spin_orbit_eV": 1.61, "sizes_of_the_largest_moments_within_atomic_spheres_μB": {"Mn": 4.12}}, "structure": {"cell": {"a": 5.258, "c": 14.441}, "sites": [["Cd", "3a", 0, 0, 0], ["Mn", "3a", 0, 0, 0.2138], ["Mn", "3a", 0, 0, 0.7282], ["Sn", "3a", 0, 0, 0.5215], ["O", "9b", 0.0371, 0.366, 0.7972], ["O", "9b", 0.0666, 0.7292, 0.284]], "relaxed_in": "r²SCAN+U (U = 1.7 eV on Mn)", "starting_structure": "a calculated one from the Alexandria database"}, "ground_state": {"method": "r²SCAN+U", "program": "dft", "energy_above_hull_meV_per_atom": 50, "band_gap_eV": 0.84, "band_gap_with_spin_orbit_eV": 0.84, "magnetic_order": "ferromagnetic"}, "notes_on_the_results": {"notes": ["Both edges belong to the majority spin.", "Spin–orbit coupling doesn't change the gap in r²SCAN+U on this structure, and so is taken not to change HSE06's."]}, "run_times": {"this_property": ["HSE06 single point with band energies (10 atoms, 4×4×4 k-mesh, bands at 2 k-points, spin-polarised): 46 s on 16 vCPUs (Intel Xeon)."]}}